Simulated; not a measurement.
{"formula": "Rb2CuVS4", "space_group": "Fddd", "property": "relaxed structure and ground state", "method": {"name": "HSEsol", "program": "dft", "in_general": "The crystal is relaxed with density functional theory in a plane-wave PAW code, using HSEsol, a hybrid of PBEsol with a quarter of exact exchange at short range, with spin. DFT starts from a learned potential's guess (PET-MAD or PET-OMat) where that lies near the starting structure, and from the starting structure too where the guess goes far. A few collinear magnetic orders are tried wherever a moment survives, and the relaxation keeps the starting symmetry unless such an order lowers it. All this is at 0 K, for perfectly ordered crystals, without zero-point energy, spin–orbit coupling, a Hubbard U or long-range dispersion forces. Here r²SCAN relaxes each crystal first and searches its magnetic orders. HSEsol then relaxes it again on a coarser k-mesh, and its energy is corrected to the usual mesh by the change that r²SCAN shows between the two. In HSE06, where we tested it, that leaves an error of about 2 meV per atom in an insulator, and up to 20 in a metal. Where both functionals give a crystal no moments and a gap of over 0.15 eV, and r²SCAN shows that the coarser mesh displaces its structure, that is corrected in the same way.", "caveats": ["HSEsol keeps HSE06's screening length, which HSE06's authors chose partly by its agreement with 13 solids' measured band gaps, and this crystal may have been among them."]}, "structure": {"origin_choice": 2, "cell": {"a": 5.389, "b": 13.279, "c": 23.228}, "sites": [["Rb", "16g", 0.125, 0.125, 0.4466], ["Cu", "8a", 0.125, 0.125, 0.125], ["V", "8b", 0.125, 0.125, 0.625], ["S", "32h", 0.103, 0.2813, 0.928]], "relaxed_in": "HSEsol", "starting_structure": "a measured one from the Crystallography Open Database", "before_relaxation": {"space_group": "Fddd", "origin_choice": 2, "cell": {"a": 5.448, "b": 13.31, "c": 23.431}, "sites": [["Rb", "16g", 0.125, 0.125, 0.4469], ["Cu", "8a", 0.125, 0.125, 0.125], ["V", "8b", 0.125, 0.125, 0.625], ["S", "32h", 0.105, 0.2802, 0.9284]]}}, "values": {"volume_Å3_per_atom": 25.97, "density_g_per_cm3": 3.31, "formation_energy_eV_per_atom": -1.151, "band_gap_eV": 2.34, "least_direct_gap_eV": 2.62, "magnetic_order": "none"}, "measured": ["Measured at 293 K: a = 5.448 Å, b = 13.310 Å and c = 23.431 Å (Rumpf et al., European Journal of Solid State and Inorganic Chemistry 34, 1187, 1997; COD 4030899). The relaxed volume is 2.2% smaller. In the measured cell, the relaxed fractional coordinates put every atom within 0.03 Å of its measured place."], "notes_on_the_results": {"notes": ["Relaxed Rb₂CuVS₄: space group Fddd, 16 atoms in the primitive cell, 25.97 Å³ per atom, 3.31 g/cm³", "Neighbours: Rb has 8 S at 3.34 to 3.56 Å. Cu has 4 S at 2.28 Å and 2 V at 2.69 Å [CuS₄ tetrahedron, angles 100 to 115°]. V has 4 S at 2.14 Å and 2 Cu at 2.69 Å [VS₄ tetrahedron]. S has 1 V at 2.14 Å, 1 Cu at 2.28 Å (V–S–Cu 75°) and 4 Rb at 3.34 to 3.56 Å. The shortest Rb–Cu distance is 3.95 Å and Rb–V 3.95 Å.", "Formation energy: −1.151 eV per atom, from bcc Rb (space group Im-3m), fcc Cu (space group Fm-3m), bcc V (space group Im-3m, ferromagnetic in the lowest state that our search found in HSEsol, unlike the real metal) and orthorhombic S₈ (space group Fddd).", "Magnetism: no moments.", "r²SCAN had relaxed the crystal to 26.89 Å³ per atom.", "Band gap (HSEsol): 2.34 eV, indirect, from a point near k = (0.5, 0, 0.17) to Γ. The least direct gap is 2.62 eV, at a point near k = (0.47, 0, 0). On this structure r²SCAN's gap is 1.52 eV, and its least direct gap is 1.80 eV. Here k is in the reciprocal axes of the conventional cell."]}, "run_times": {"this_calculation": ["r²SCAN single point, 2 runs (16 atoms): 6 s (24 k-points) and 13 s (20 k-points, spin-polarised) on 4 vCPUs (AMD EPYC).", "r²SCAN single point, 2 runs (16 atoms, 160 k-points): 7 to 9 s each on 16 vCPUs (AMD EPYC).", "r²SCAN relaxation (16 atoms, 20 k-points, 5 steps): 12 s on 4 vCPUs (AMD EPYC).", "HSEsol relaxation (16 atoms, 24 k-points, 5 steps): 3.9 min on 16 vCPUs (AMD EPYC).", "r²SCAN single point with band energies (16 atoms, 20 k-points, bands at 42 k-points): 9 s on 16 vCPUs (AMD EPYC).", "r²SCAN single point with band energies, 2 runs (16 atoms, 20 k-points): 9 s (bands at 15 k-points) and 10 s (bands at 23 k-points) on 4 vCPUs (AMD EPYC).", "HSEsol single point with band energies (16 atoms, 30 k-points, bands at 2 k-points): 92 s on 16 vCPUs (AMD EPYC).", "Together these used 97 vCPU-minutes."]}}